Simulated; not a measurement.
{"formula": "SrAgCuSe2", "space_group": "C2/m", "property": "refractive index and optical absorption", "method": {"name": "r²SCAN by independent particles, moved to HSE06's gap, without excitons, local fields, phonons or spin–orbit coupling", "program": "dft", "known_error": "In our tests on 54 crystals with direct gaps over 1.2 eV, it missed the refractive index measured below the gap by 3% on average, while Abbe numbers were about a quarter too high, and absorption near the edge was often only half the measured."}, "notes": ["The onsets share the error of HSE06's gap. In our tests on 80 compounds of Cu or Ag, HSE06 missed the measured gap by 0.35 eV on average, and was usually too narrow.", "The remaining notes are on the crystal's structure and ground state.", "r²SCAN puts Cu's and Ag's filled d levels too high, so such a compound's gap is typically 0.6 to 1.1 eV too narrow, and can close."], "caution": "Some of these results are doubtful; see the notes after them.", "values": {"refractive_index_at_long_wavelengths": 2.75, "electronic_permittivity": 7.54, "refractive_index_at_589_nm": 3.01, "refractive_index_at_589_nm_by_polarisation": {"at 11° from a": 2.87, "along b": 3.09, "at 40° from c": 3.08}, "birefringence_at_long_wavelengths": 0.215, "birefringence_at_589_nm": 0.221, "abbe_number": null, "onset_of_direct_absorption_at_1_per_μm_eV": 1.36, "onset_above_band_gap_eV": 0.07, "onset_of_direct_absorption_at_10_per_μm_eV": 2.73, "direct_absorption_at_589_nm_per_μm": 5.0, "efficiency_of_an_ideal_solar_cell_0.5_μm_thick_by_direct_absorption_percent": 30.4}, "structure": {"cell": {"a": 12.372, "b": 4.167, "c": 10.07, "beta": 118.92}, "sites": [["Ag", "4i", 0.0823, 0, 0.4239], ["Sr", "4i", 0.3226, 0, 0.8406], ["Cu", "4i", 0.4236, 0, 0.2472], ["Se", "4i", 0.0738, 0, 0.8778], ["Se", "4i", 0.3186, 0, 0.3934]], "relaxed_in": "r²SCAN", "starting_structure": "a calculated one from the Alexandria database"}, "ground_state": {"method": "r²SCAN", "program": "dft", "energy_above_hull_meV_per_atom": 94, "magnetic_order": "none"}, "notes_on_the_results": {"notes": ["Every transition is moved up by 0.53 eV, which makes the least direct gap 1.29 eV, as in HSE06. That is also its band gap.", "The transition across r²SCAN's least direct gap, at Γ, is allowed: its Kane energy 2|p|²/m is 1.67 eV, as a mean over polarisations. Another strong transition lies only 0.09 eV higher, and isn't counted.", "Some polarisation reaches 1 per μm at 1.30 eV, and at 2.12 eV all of them do, a spread of 0.82 eV. The first polarisation lies along b and the last at 51° from a, 90° apart.", "Up to 8 eV, the mean ε₂, smoothed by 0.1 eV, has a peak of 8.8 at 5.6 eV.", "Light of 589 nm lies above the direct gap, so the index there is the real part of a complex one, which we haven't tested and which can change fast with the wavelength. The mean index rises by 0.1394 from 656 to 486 nm, for an Abbe number of 14.4, which doesn't count, since the crystal absorbs at or near those wavelengths.", "Sunlight (AM1.5G) offers 36.1 mA/cm² above the band gap of 1.29 eV, of which a film 500 nm thick on a mirror, with no reflection at its front, absorbs 33.3. With only the radiative loss of a perfect absorber with that gap, a film's efficiency would be 30.4%.", "The remaining notes are on the crystal's structure and ground state.", "The crystal's relaxation moved far from the starting structure."]}, "run_times": {"this_property": ["HSE06 single point with band energies (10 atoms, 81 k-points, bands at 3 k-points): 31 s on 16 vCPUs (AMD EPYC).", "r²SCAN single point with independent-particle optics (10 atoms, 144 k-points, 133 bands, k·p interpolation between the k-points): 93 s on 4 vCPUs (AMD EPYC).", "r²SCAN single point with independent-particle optics (10 atoms, 144 k-points, 1 k-point for the optics, 26 empty bands): 35 s on 4 vCPUs (AMD EPYC).", "Together these used 17 vCPU-minutes."]}}